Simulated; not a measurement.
{"formula": "Sc2TiAuO", "space_group": "P4/mmm", "property": "plasma frequency and Fermi velocity", "method": {"name": "r²SCAN", "program": "The DFT code and BoltzTraP2 26.3.1", "known_error": "In our tests on 28 metals, its plasma frequencies missed the measured ones by 13% in the median and were mostly too high, most of all in the magnets Fe and FeSn, at 1.7 and 2.6 times the measured."}, "notes": ["BoltzTraP2 interpolated the bands from 5566 irreducible k-points. The sums over the Fermi surface are at 300 K, without spin–orbit coupling. The plasma frequency is Drude's, unscreened. All electrons are taken to have one mean free path λ, which isn't calculated. Correlations that make electrons heavier are left out.", "These are the figures of the magnetic order that is given, and can change much with that order."], "caution": "The crystal's structure or ground state is in some doubt; see the notes after the results.", "structure": {"cell": {"a": 4.331, "c": 4.167}, "sites": [["Sc", "2e", 0, 0.5, 0.5], ["Ti", "1a", 0, 0, 0], ["Au", "1c", 0.5, 0.5, 0], ["O", "1b", 0, 0, 0.5]], "relaxed_in": "r²SCAN", "starting_structure": "a calculated one from the Alexandria database"}, "values": {"plasma_frequency_eV": 2.28, "rms_fermi_velocity_1e5_m_per_s": 3.1, "resistivity_times_mean_free_path_1e-16_ohm_m2": 32.8, "lowest_plasma_frequency_eV": 1.91, "highest_plasma_frequency_eV": 2.89, "resistivity_times_mean_free_path_along_best_axis_1e-16_ohm_m2": 25.3, "resistivity_times_mean_free_path_along_worst_axis_1e-16_ohm_m2": 38.5}, "ground_state": {"method": "r²SCAN", "program": "dft", "energy_above_hull_meV_per_atom": 63, "magnetic_order": "antiferromagnetic"}, "notes_on_the_results": {"notes": ["The plasma frequency is 1.91 eV in the ab plane and 2.89 along c, with a root mean square of 2.28. On their own k-mesh, these sums have 0.32 states per eV and atom at the Fermi level.", "The resistivity times λ is 38.5 × 10⁻¹⁶ Ω m² in the ab plane and 25.3 along c, with a harmonic mean of 32.8.", "The remaining notes are on the crystal's structure and ground state.", "Only some starts reach its moments, and DFT often gives such a metal moments that the real one lacks, so this one's may not be real."]}, "run_times": {"this_property": ["r²SCAN single point with band energies, 19 runs (10 atoms, 8×8×8 k-mesh, spin-polarised): from 22 s (bands at 126 k-points) to 76 s (bands at 320 k-points) on 16 vCPUs (Intel Xeon), summing to 15 min.", "BoltzTraP2, band interpolation and Boltzmann transport, 5 runs (10 atoms, 16 bands): from 6 s (126 irreducible k-points) to 34 s (1,992 irreducible k-points) on 4 vCPUs (AMD EPYC), summing to 62 s.", "BoltzTraP2, band interpolation and Boltzmann transport (10 atoms, 16 bands, 5,566 irreducible k-points): 2.7 min on 32 vCPUs (AMD EPYC).", "Together these used 5.4 vCPU-hours."]}}